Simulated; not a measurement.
{"formula": "YFe3", "space_group": "R-3m", "property": "the formation energy and the cohesive energy", "method": {"name": "the RPA on formation and cohesion, starting from the crystal as relaxed in r²SCAN", "program": "VASP 6.6.1", "as_run": ["VASP calculated the energy by the RPA, with exact exchange, on r²SCAN's orbitals, for the structure that r²SCAN relaxed, and moved no atom."], "by_quantity": ["formation energy, cohesive energy: RPA"], "in_general": "Exact exchange plus correlation in the random-phase approximation (RPA), on r²SCAN's orbitals, for the relaxed crystal, its elements and most free atoms, without vibrations. It takes metals and magnets. In our tests it missed 41 measured formation enthalpies by 0.05 eV per atom on average, and r²SCAN by 0.07. Twelve light insulators' cohesive energies were 0.1 to 0.4 eV per atom below the measurements in Goldzak et al. (2022). VASP gives the exchange and correlation energies. In a second check, our DFT code repeats them for the crystal and most elements, but no free atom. Our own scripts combine and extrapolate runs with several cutoffs, k-meshes, boxes and frozen cores.", "caveats": ["In our two tests on magnetic alloys the RPA was no surer than r²SCAN: both came within 0.02 eV per atom of CoPt's measured formation enthalpy, and bound FePt about 0.1 too strongly.", "The error is judged from the changes with the k-mesh and from tests against a second program. The cohesive energy's error also has an allowance for the free atoms, which is largest, and partly a guess, for an open d shell. Both errors leave out the RPA's own error.", "The RPA's orbitals, r²SCAN's and not PBEsol's, were chosen here partly because they matched measured energies and volumes slightly better, in tests that may have included this crystal."]}, "notes": ["VASP calculated the energy by the RPA, with exact exchange, on r²SCAN's orbitals, for the structure that r²SCAN relaxed, and moved no atom.", "In our two tests on magnetic alloys the RPA was no surer than r²SCAN: both came within 0.02 eV per atom of CoPt's measured formation enthalpy, and bound FePt about 0.1 too strongly.", "The energy of YFe₃ is raised by an estimated 0.02 eV per atom, in step with its pure elements' when their magnetism is taken from PBEsol's orbitals, which give truer moments.", "Each code has its own such shift, which cancels in a formation energy as far as the atoms keep their elements' moments.", "The error is judged from the changes with the k-mesh and from tests against a second program. The cohesive energy's error also has an allowance for the free atoms, which is largest, and partly a guess, for an open d shell. Both errors leave out the RPA's own error. The calculations went as far as 64 k-points for YFe₃, with reduced cutoffs on the finest mesh."], "values": {"formation_energy_by_the_RPA_in_eV_per_atom": -0.08, "cohesive_energy_by_the_RPA_in_eV_per_atom": 4.32}, "structure": {"cell": {"a": 5.188, "c": 24.366}, "sites": [["Y", "3a", 0, 0, 0], ["Y", "6c", 0, 0, 0.1421], ["Fe", "3b", 0, 0, 0.5], ["Fe", "6c", 0, 0, 0.3325], ["Fe", "18h", 0.1653, 0.8347, 0.4136]], "relaxed_in": "r²SCAN", "starting_structure": "a calculated one from the Materials Project"}, "notes_on_the_results": {"notes": ["Formation energy by the RPA: −0.08 ± 0.06 eV per atom, from hcp Y (space group P6_3/mmc) and ferromagnetic bcc Fe (space group Im-3m), whose energies were found beforehand. r²SCAN makes the moments of metallic Fe too large, so the magnetic part of its energy is the RPA's on PBEsol's orbitals, which in VASP raises the metal's energy by 0.03 eV for each Fe atom. Solid Y and Fe are as r²SCAN+rVV10 relaxed them.", "r²SCAN itself gives a formation energy of 0.011 eV per atom.", "Cohesive energy by the RPA: 4.32 ± 0.46 eV per atom, from free atoms, without zero-point motion. For comparison, it gives 4.3 ± 0.3 for hcp Y and 4.2 ± 0.6 for ferromagnetic bcc Fe, in eV per atom.", "r²SCAN itself gives a cohesive energy of 4.52 eV per atom. On the same structure as the RPA, exact exchange alone gives −2.6 eV per atom, so that without correlation the crystal wouldn't be bound.", "YFe₃ was run with spin, in the magnetic order that it was relaxed in, and r²SCAN's orbitals give it up to 2.7 μB on an atom."], "on_the_method": {"uncertainty_of_the_calculation": {"formation energy": "0.06 eV per atom", "cohesive energy": "0.46 eV per atom"}}}, "run_times": {"this_calculation": ["Choice of k-meshes: 1 s on 4 vCPUs (Intel Xeon).", "VASP, r²SCAN ground state, 2 runs (12 atoms, spin-polarised): 3.2 min (2×2×2 k-mesh) and 68 min (864 k-points) on 16 vCPUs (AMD EPYC).", "VASP, RPA@r²SCAN total energy with its ground state (12 atoms, 2×2×2 k-mesh, 460 eV cutoff, all bands, 307 eV response cutoff, spin-polarised): 4.5 h on 32 vCPUs (AMD EPYC).", "VASP, RPA@r²SCAN total energy at reduced cutoffs with its ground state, 3 runs (12 atoms, 380 eV cutoff, bands to 220 eV, 150 eV response cutoff, spin-polarised): from 11 min (2×2×2 k-mesh) to 6.9 h (4×4×4 k-mesh) on 32 vCPUs, summing to 8.2 h.", "Together these used 426 vCPU-hours."]}}